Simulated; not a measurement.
{"formula": "CaCu3Ga2Ta2O12", "space_group": "Pn-3", "property": "effective masses", "method": {"name": "r²SCAN without spin–orbit coupling or phonons, as the bare bands' conductivity masses, averaged over each edge's carriers at 300 K", "program": "The DFT code and BoltzTraP2 26.3.1"}, "notes": ["The distance to the next band is the least at one k-point, among the states within 0.1 eV of the edge.", "The moments are held in their order, which a real crystal may have lost at 300 K. Another order, even of nearly the same energy, can halve or double a heavy mass.", "The remaining notes are on the crystal's structure and ground state.", "r²SCAN can choose the wrong magnetic order, or give one to a crystal that really has none."], "caution": "Some of these results are doubtful; see the notes after them.", "values": {"electron_mass_mₑ": 11, "electron_density_of_states_mass_mₑ": 15, "effective_density_of_conduction_states_at_300_K_per_cm3": 1.5e+21, "conduction_bottom_at": "M", "distance_to_the_next_conduction_band_of_its_spin_eV": 0.0, "hole_mass_mₑ": 15, "hole_density_of_states_mass_mₑ": 13, "effective_density_of_valence_states_at_300_K_per_cm3": 1.2e+21, "valence_top_at": "M", "distance_to_the_next_valence_band_of_its_spin_eV": 0.0}, "structure": {"origin_choice": 2, "cell": {"a": 7.458}, "sites": [["Ca", "2a", 0.25, 0.25, 0.25], ["Cu", "6d", 0.25, 0.75, 0.75], ["Ga", "4b", 0, 0, 0], ["Ta", "4c", 0.5, 0.5, 0.5], ["O", "24h", 0.0539, 0.5731, 0.7496]], "relaxed_in": "r²SCAN", "starting_structure": "a calculated one from the Open Quantum Materials Database"}, "ground_state": {"method": "r²SCAN", "program": "dft", "energy_above_hull_meV_per_atom": 47, "magnetic_order": "antiferromagnetic"}, "notes_on_the_results": {"notes": ["The gap of these bands, 1.64 eV, is well under HSE06's, 3.83, but HSE06 can overstate the gaps of such compounds, so either may be the nearer.", "The remaining notes are on the crystal's structure and ground state.", "Without a U, the gap in r²SCAN of a compound with moments on an open d shell can be several times too narrow."], "on_the_method": {"known_error": "We have no test on magnets or on bands as narrow as its electrons' and holes', whose masses depend strongly on the functional, and whose real carriers often hop as small polarons."}}, "run_times": {"this_property": ["r²SCAN single point with band energies, 8 runs (40 atoms, 5×5×5 k-mesh, spin-polarised): from 28 s (bands at 1 k-point) to 4.0 min (bands at 160 k-points) on 16 vCPUs (AMD EPYC), summing to 19 min.", "BoltzTraP2, band interpolation and Boltzmann transport (40 atoms, 18 bands, 77 irreducible k-points): 6 s on 4 vCPUs (AMD EPYC).", "Together these used 5.0 vCPU-hours."]}}